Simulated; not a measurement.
{"material": "amorphous SiO₂/largely crystalline HfO₂ with an oxide layer of Ge, at 10.9×10¹⁴ cations/cm²", "family": "thinner and thicker dipole layers between amorphous silica and largely crystalline hafnia", "design": {"dopant": "Ge", "codopant": null, "share": 50, "cations": 12}, "added_cations_1e14_per_cm2": {"Ge": 10.88}, "method": "Learned potentials made this structure. NEP89 quenched the two films, and PET-MAD relaxed them, and then, with every mass set to 25 u, melted the middle of the stack at 5000 K, held it at 3200 K for 4.5 ps, cooled it to 1400 K in 9 ps and then to 100 K, and relaxed it. r²SCAN at 500 eV (PAW, Γ point, dipole correction) then relaxed it for up to 12 steps, towards 0.12 eV/Å. Atoms tagged 0 stayed where the potentials put them, and those tagged 2 moved as one body. The undoped stacks' and crystalline oxides' values were calculated beforehand in the DFT code, with the same PAW files. A threshold shift is the vacuum step of a blank, which is the same stack with a layer of HfO₂, less this stack's. The blank's layer has as many cations as this one. What HSE06 adds to the blank is taken from a blank with eight. No cell was tested for whether bonds still join the silica to the hafnia.", "check_against_measurements": "At this dose the method failed its check. With La, Al and Y, mean shifts from the blank were 0.37 V off, where predicting no shift gives 0.29, though the three came out in the measured order. From the stack with no layer, which wasn't the check's zero, they were 0.20 V off. The measured values were interpolated or scaled from other doses, and the other elements and quantities are unchecked at this one. No measured shift was compared for Ge.", "limits": "There is no silicon channel, gate metal or fixed charge, and the layer was put at the interface by hand. The potentials have no explicit long-range electrostatics. PET-MAD's energies favour large dipoles more than r²SCAN's do, so it probably exaggerates differences between layers. The slab's free faces can set its gap. The melt's height is fixed by an assumed volume for each oxide, which the added thickness mostly repeats.", "note": "This is one small glass. Its step scatters from glass to glass by 0.6 to 1.2 V, depending on the layer, so only the mean of many is a prediction. A state's shares are as the DFT code divides it among the atoms, and another division would give other shares.", "zero_of_the_shifts": "The blank only adds HfO₂ to HfO₂, which should shift nothing, yet its vacuum step lies 0.41 ± 0.05 V from that of the stack with no layer, for an unknown cause. So the zero of these shifts is unsure by about that much, and those from the blank were mostly more negative than the measured ones. This layer's mean shift is negative from the blank and positive from the stack with no layer, so the calculation doesn't show which way it moves a threshold.", "threshold_shift_of_all_cells_V": {"mean": -0.323, "standard_error": 0.074, "cells": 127, "mean_from_the_stack_with_no_layer": 0.088}, "r2SCAN": {"vacuum_step_hafnia_less_silica_eV": -1.93, "slab_gap_eV": 2.328, "highest_filled_state_shares": {"O": 0.95, "Si": 0.01, "Hf": 0.0, "Ge": 0.05}, "lowest_empty_state_shares": {"O": 0.59, "Si": 0.01, "Hf": 0.08, "Ge": 0.32}, "threshold_shift_V": 0.075, "largest_force_left_eV_per_angstrom": 0.131, "dopants": {"Ge": {"effective_coordination_number": 4.08, "oxygen_bond_angstrom": 1.769, "share_of_its_oxygens_on_Si": 0.18, "share_of_its_oxygens_on_Hf": 0.59}}, "Si_O_Si_bridges": 43, "oxygens_on_one_Si": 9, "O_O_bonds": 0}, "structure_from_the_learned_potentials": {"cell_angstrom": [10.5, 10.5, 31.0], "elements": "O O Si O O Si O Si Si O O O Si O O O O O O O O O O Si O O O O O Si Si O Si Si O O O O Si O O O O Si Si O Si Si Si O O Si Si O Si O O O Si O O O Si O Si O O Si O O O Si O O Hf O O O Hf O Hf O O O O O O Hf O O Hf O O O O O Hf O Hf O Hf O Hf O Hf Hf O Hf Hf Hf O Hf O O Hf O O Hf O Hf O Hf O O O O O O O O Hf Hf O Hf O O O O Hf O Hf O O O O O O Ge O Ge Ge O O O O O O O Ge O Ge Ge O O O Ge O O Ge O Ge O Ge O O O Ge Ge O O", "tags": "101110010000011110111100011001100101111000100010100000101101001000011010121221211211122112111121122211222212222121212122112212211112111222211212111111111111111111111111111111111111", "positions_angstrom": [[6.736, 7.386, 11.82], [4.267, 9.809, 9.064], [3.355, 1.694, 12.005], [8.326, 3.333, 18.436], [2.131, 2.276, 12.873], [1.011, 0.326, 7.017], [6.202, 9.382, 7.144], [9.224, 1.694, 14.846], [4.406, 6.244, 7.485], [1.91, 1.123, 5.915], [3.037, 5.492, 7.876], [6.726, 3.792, 5.456], [10.164, 8.204, 6.904], [1.145, 6.488, 10.229], [0.547, 9.679, 15.579], [3.696, 0.215, 12.637], [10.47, 5.429, 17.102], [7.624, 4.59, 7.874], [2.369, 9.342, 10.801], [8.026, 0.665, 14.376], [4.497, 2.862, 12.196], [3.06, 1.323, 10.409], [8.337, 10.475, 8.134], [10.288, 6.881, 9.445], [7.386, 8.302, 9.182], [1.88, 4.036, 9.633], [8.061, 9.583, 11.249], [5.408, 3.419, 7.738], [9.9, 5.67, 8.439], [3.093, 9.242, 12.27], [5.365, 7.127, 12.729], [10.489, 1.35, 7.722], [3.357, 1.663, 6.442], [1.788, 5.135, 10.806], [8.288, 2.269, 6.802], [0.108, 7.103, 14.979], [2.267, 4.987, 12.23], [9.467, 1.465, 16.423], [7.784, 8.058, 10.751], [9.252, 4.658, 5.952], [2.946, 2.609, 7.723], [0.332, 9.541, 6.291], [2.087, 8.654, 13.396], [2.288, 4.052, 8.051], [7.985, 3.82, 6.484], [8.599, 2.178, 9.438], [7.933, 2.953, 10.663], [4.647, 9.438, 7.523], [2.827, 10.381, 9.628], [0.233, 6.815, 6.269], [1.908, 10.267, 8.241], [6.268, 4.406, 8.727], [8.918, 1.454, 8.04], [4.84, 5.424, 6.12], [7.93, 3.345, 12.954], [10.433, 8.205, 8.518], [3.38, 8.522, 16.428], [6.586, 3.737, 10.134], [7.622, 9.087, 7.797], [9.151, 7.156, 10.59], [4.16, 0.255, 6.67], [5.475, 5.844, 8.694], [1.462, 2.318, 14.33], [4.175, 7.852, 7.276], [10.364, 5.351, 6.907], [8.543, 8.26, 6.744], [1.026, 4.237, 7.05], [4.972, 4.137, 13.12], [4.875, 5.616, 12.436], [4.233, 2.712, 5.526], [7.576, 2.022, 11.973], [5.255, 3.833, 6.141], [0.101, 1.442, 14.055], [6.762, 0.679, 25.484], [6.815, 2.479, 21.36], [6.765, 4.179, 25.494], [1.511, 0.677, 25.485], [5.096, 2.967, 20.102], [2.806, 9.42, 25.115], [9.066, 0.669, 18.768], [7.058, 5.904, 21.354], [9.532, 2.427, 23.725], [5.648, 0.803, 21.865], [1.499, 0.022, 17.825], [0.047, 0.75, 11.129], [9.204, 7.679, 25.536], [6.81, 5.926, 23.532], [2.548, 1.907, 17.501], [5.699, 4.274, 21.972], [6.807, 9.429, 23.527], [1.57, 5.866, 21.394], [5.138, 9.44, 20.133], [2.989, 7.703, 21.743], [5.776, 7.657, 21.818], [6.811, 2.435, 23.53], [0.453, 4.148, 21.773], [9.673, 4.085, 19.671], [1.559, 5.923, 23.532], [2.809, 2.423, 25.118], [6.763, 7.68, 25.486], [6.806, 9.522, 21.316], [8.265, 0.807, 21.514], [8.058, 9.426, 25.111], [4.279, 9.422, 23.725], [0.145, 0.677, 24.011], [8.059, 2.425, 25.115], [7.974, 9.049, 19.867], [8.059, 5.926, 25.117], [2.808, 5.921, 25.12], [0.144, 7.676, 24.011], [3.952, 7.673, 25.542], [4.434, 0.964, 19.999], [3.957, 4.171, 25.544], [8.159, 4.092, 21.053], [5.393, 7.673, 24.014], [0.458, 7.653, 21.759], [4.281, 5.923, 23.732], [10.025, 10.096, 17.181], [1.511, 7.673, 25.487], [0.148, 4.176, 24.015], [2.971, 0.468, 21.402], [1.739, 9.348, 21.411], [9.204, 0.673, 25.536], [9.53, 9.427, 23.719], [2.97, 4.032, 21.715], [3.952, 0.668, 25.538], [1.561, 2.433, 23.531], [0.086, 5.889, 19.904], [10.476, 2.274, 20.151], [0.079, 9.583, 20.101], [4.297, 7.564, 20.29], [5.398, 4.175, 24.018], [0.462, 0.645, 21.915], [1.71, 2.368, 21.373], [1.179, 3.34, 17.744], [4.284, 2.426, 23.731], [1.557, 9.424, 23.528], [9.207, 4.174, 25.538], [5.393, 0.673, 24.012], [8.404, 7.262, 21.613], [9.486, 7.739, 19.993], [1.514, 4.176, 25.493], [6.636, 1.305, 19.585], [9.532, 5.926, 23.728], [5.75, 7.673, 17.399], [1.051, 3.829, 14.861], [4.323, 4.078, 14.606], [5.06, 8.249, 15.847], [5.888, 5.008, 17.033], [6.921, 6.319, 17.574], [0.568, 8.634, 14.229], [8.085, 6.522, 16.285], [6.743, 1.349, 16.835], [8.708, 4.054, 11.643], [2.722, 2.149, 19.639], [3.999, 0.329, 18.1], [5.46, 5.818, 20.028], [8.74, 3.158, 14.326], [4.311, 4.473, 20.618], [4.148, 3.006, 17.261], [4.384, 4.428, 16.318], [2.902, 9.452, 17.834], [8.235, 9.408, 16.533], [6.569, 4.042, 13.374], [10.049, 8.045, 17.859], [7.713, 1.722, 18.214], [7.876, 6.256, 19.118], [3.08, 5.753, 19.985], [9.699, 0.633, 20.491], [2.303, 1.679, 15.545], [9.566, 10.176, 11.862], [9.791, 8.974, 13.094], [7.155, 0.003, 15.758], [5.379, 7.263, 14.409], [5.623, 9.816, 15.334], [4.314, 8.201, 12.166], [9.768, 6.906, 16.507], [1.318, 4.534, 16.446], [2.702, 8.597, 19.365], [2.882, 5.38, 16.546]]}, "structure_after_r2SCAN": {"cell_angstrom": [10.5, 10.5, 31.0], "elements": "O O Si O O Si O Si Si O O O Si O O O O O O O O O O Si O O O O O Si Si O Si Si O O O O Si O O O O Si Si O Si Si Si O O Si Si O Si O O O Si O O O Si O Si O O Si O O O Si O O Hf O O O Hf O Hf O O O O O O Hf O O Hf O O O O O Hf O Hf O Hf O Hf O Hf Hf O Hf Hf Hf O Hf O O Hf O O Hf O Hf O Hf O O O O O O O O Hf Hf O Hf O O O O Hf O Hf O O O O O O Ge O Ge Ge O O O O O O O Ge O Ge Ge O O O Ge O O Ge O Ge O Ge O O O Ge Ge O O", "tags": "101110010000011110111100011001100101111000100010100000101101001000011010121221211211122112111121122211222212222121212122112212211112111222211212111111111111111111111111111111111111", "positions_angstrom": [[6.737, 6.923, 11.562], [4.267, 9.809, 9.064], [3.53, 1.534, 11.849], [8.76, 3.038, 17.833], [2.337, 2.219, 12.656], [1.011, 0.326, 7.017], [6.202, 9.382, 7.144], [9.457, 1.439, 14.579], [4.406, 6.244, 7.485], [1.91, 1.123, 5.915], [3.037, 5.492, 7.876], [6.726, 3.792, 5.456], [10.164, 8.204, 6.904], [1.16, 6.487, 10.201], [0.732, 9.456, 15.189], [3.842, 0.046, 12.473], [10.69, 5.03, 16.891], [7.624, 4.59, 7.874], [2.381, 9.258, 10.729], [8.5, 0.206, 13.963], [4.721, 2.636, 12.017], [3.078, 1.263, 10.305], [8.337, 10.475, 8.134], [10.288, 6.881, 9.445], [7.386, 8.302, 9.182], [1.905, 4.026, 9.644], [7.799, 9.267, 11.554], [5.408, 3.419, 7.738], [9.9, 5.67, 8.439], [3.245, 9.067, 12.098], [5.374, 6.808, 12.44], [10.489, 1.35, 7.722], [3.357, 1.663, 6.442], [1.715, 5.111, 10.815], [8.288, 2.269, 6.802], [0.532, 6.723, 14.775], [2.022, 4.964, 12.287], [9.651, 1.101, 16.146], [7.736, 7.882, 10.713], [9.252, 4.658, 5.952], [2.946, 2.609, 7.723], [0.332, 9.541, 6.291], [2.348, 8.38, 13.243], [2.288, 4.052, 8.051], [7.985, 3.82, 6.484], [8.599, 2.178, 9.438], [7.916, 2.905, 10.656], [4.647, 9.438, 7.523], [2.82, 10.325, 9.583], [0.233, 6.815, 6.269], [1.908, 10.267, 8.241], [6.268, 4.406, 8.727], [8.918, 1.454, 8.04], [4.84, 5.424, 6.12], [7.943, 3.232, 12.924], [10.433, 8.205, 8.518], [3.72, 8.199, 16.029], [6.611, 3.756, 10.138], [7.622, 9.087, 7.797], [9.146, 7.083, 10.561], [4.16, 0.255, 6.67], [5.475, 5.844, 8.694], [1.692, 2.235, 14.102], [4.175, 7.852, 7.276], [10.364, 5.351, 6.907], [8.543, 8.26, 6.744], [1.026, 4.237, 7.05], [5.065, 3.95, 12.914], [4.768, 5.338, 12.128], [4.233, 2.712, 5.526], [7.461, 1.978, 11.939], [5.255, 3.833, 6.141], [0.346, 1.381, 13.852], [7.416, 0.307, 24.995], [7.45, 2.128, 20.837], [7.42, 3.806, 25.005], [2.165, 0.305, 24.996], [5.677, 2.606, 19.602], [3.461, 9.047, 24.627], [9.608, 0.388, 18.372], [7.686, 5.485, 20.833], [10.186, 2.054, 23.236], [6.251, 0.445, 21.362], [1.905, -0.321, 17.408], [-0.36, 0.586, 11.324], [9.858, 7.306, 25.048], [7.464, 5.553, 23.044], [2.922, 1.583, 17.204], [6.321, 3.908, 21.472], [7.461, 9.056, 23.038], [2.182, 5.501, 20.912], [5.722, 9.089, 19.611], [3.596, 7.327, 21.242], [6.375, 7.288, 21.296], [7.466, 2.063, 23.042], [1.115, 3.801, 21.387], [10.277, 3.741, 18.869], [2.213, 5.551, 23.044], [3.463, 2.05, 24.629], [7.417, 7.308, 24.997], [7.386, 9.163, 20.819], [8.845, 0.436, 21.072], [8.713, 9.053, 24.622], [4.933, 9.049, 23.236], [0.799, 0.304, 23.522], [8.714, 2.052, 24.626], [8.57, 8.673, 19.401], [8.714, 5.553, 24.629], [3.462, 5.548, 24.631], [0.798, 7.303, 23.523], [4.606, 7.3, 25.054], [5.031, 0.614, 19.528], [4.611, 3.799, 25.056], [8.754, 3.706, 20.447], [6.047, 7.301, 23.526], [1.067, 7.303, 21.288], [4.936, 5.551, 23.243], [10.398, 9.642, 16.918], [2.165, 7.3, 24.999], [0.802, 3.804, 23.526], [3.588, 0.075, 20.898], [2.359, 8.994, 20.919], [9.858, 0.301, 25.047], [10.185, 9.055, 23.23], [3.593, 3.702, 21.249], [4.606, 0.295, 25.049], [2.216, 2.06, 23.042], [0.638, 5.515, 19.482], [10.996, 1.987, 19.724], [0.633, 9.249, 19.636], [4.901, 7.212, 19.784], [6.052, 3.803, 23.53], [1.078, 0.304, 21.431], [2.253, 2.08, 20.937], [1.496, 3.07, 17.539], [4.938, 2.053, 23.242], [2.212, 9.052, 23.04], [9.861, 3.802, 25.049], [6.047, 0.301, 23.524], [8.992, 6.872, 21.187], [10.092, 7.374, 19.636], [2.169, 3.803, 25.004], [7.23, 0.962, 19.07], [10.186, 5.554, 23.24], [6.05, 7.287, 17.093], [1.25, 3.703, 14.678], [4.344, 3.846, 14.364], [5.376, 7.844, 15.51], [6.246, 4.661, 16.617], [7.268, 5.944, 17.242], [0.786, 8.271, 13.949], [8.374, 6.206, 15.897], [7.088, 0.929, 16.37], [8.774, 3.919, 11.661], [3.265, 1.83, 19.235], [4.416, 0.01, 17.645], [6.053, 5.446, 19.516], [8.713, 2.837, 14.276], [4.905, 4.112, 20.117], [4.492, 2.702, 16.939], [4.672, 4.154, 16.045], [3.319, 9.136, 17.435], [8.593, 9.01, 16.228], [6.638, 4.052, 13.334], [10.505, 7.653, 17.476], [8.256, 1.383, 17.623], [8.385, 5.896, 18.661], [3.669, 5.385, 19.477], [10.282, 0.327, 20.059], [2.556, 1.554, 15.273], [9.284, 9.956, 12.146], [9.951, 8.485, 12.878], [7.528, -0.454, 15.374], [5.483, 6.81, 14.111], [6.05, 9.324, 14.872], [4.463, 8.024, 11.915], [10.05, 6.518, 16.188], [1.662, 4.303, 16.239], [3.208, 8.251, 18.941], [3.199, 5.13, 16.423]]}, "run_times": ["melt and quench of 2 cells with the learned potential PET-MAD, 64 runs (180 atoms): 3,212 to 9,440 s each on 4 vCPUs (AMD EPYC, Intel Xeon).", "r²SCAN relaxation, 128 runs (180 atoms): 86 to 940 s each on 16 vCPUs (AMD EPYC, Intel Xeon).", "HSE06 single point, 4 runs (180 atoms): 495 to 1,134 s each on 16 vCPUs (AMD EPYC)."]}